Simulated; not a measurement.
{"formula": "Cs2LiScCl6", "space_group": "R-3m", "property": "Bader charges", "method": {"name": "r²SCAN+rVV10, with Bader's analysis of the density", "program": "our DFT code", "known_error": "In our tests on over 100 crystals, our DFT code's and VASP's mean charges of an element differed by 0.01 e in the median, and by about 0.3 e at most, in perchlorates, where our DFT code's match a calculation with all the electrons."}, "notes": ["A Bader charge is not an oxidation state: in a salt it's usually smaller, and in an alloy it also counts how the atoms share the space.", "Our own script averages the atoms' charges, and gives any maximum of the density on a bond between two like atoms of a non-metal or metalloid to those atoms.", "The remaining notes are on the crystal's structure and ground state.", "The gap of a halide in r²SCAN+rVV10 is typically 25 to 35% too narrow, by our tests."], "structure": {"cell": {"a": 7.224, "c": 35.647}, "sites": [["Cs", "6c", 0, 0, 0.1261], ["Cs", "6c", 0, 0, 0.2893], ["Li", "6c", 0, 0, 0.4109], ["Sc", "3a", 0, 0, 0], ["Sc", "3b", 0, 0, 0.5], ["Cl", "18h", 0.1588, 0.8412, 0.4583], ["Cl", "18h", 0.1627, 0.8373, 0.0401]], "relaxed_in": "r²SCAN+rVV10", "starting_structure": "a measured one from the Crystallography Open Database"}, "values": {"mean_charges_e": {"Cs": 0.88, "Li": 0.91, "Sc": 2.01, "Cl": -0.78}, "mean_basin_volumes_Å3": {"Cs": 35.6, "Li": 3.6, "Sc": 9.5, "Cl": 30.7}}, "ground_state": {"method": "r²SCAN+rVV10", "program": "our DFT code", "energy_above_hull_meV_per_atom": 0, "magnetic_order": "none"}, "run_times": {"this_property": ["Our DFT code, r²SCAN+rVV10 single point with Bader charges (20 atoms, 108 k-points): 12 s on 16 vCPUs (AMD EPYC)."]}}